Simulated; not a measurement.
{"formula": "BaEr4Si5O17", "space_group": "P2_1/m", "property": "band gap", "method": {"name": "HSE06, without phonons or spin–orbit coupling", "program": "our DFT code"}, "notes": ["Real 4f levels can lie within the gap, and absorb light below it.", "Coordinates of k are in the reciprocal axes of the conventional cell.", "The remaining notes are on the crystal's structure and ground state.", "Er is calculated as trivalent, with its 4f electrons held in the core, so their moment and levels are left out. Its PAW file is pslibrary's, regenerated with an added f projector that was set by agreement with VASP."], "values": {"band_gap_eV": 6.65, "gap_type": "indirect, but nearly direct", "valence_top_at": "zone-boundary point k = (0, 0, 0.5)", "conduction_bottom_at": "Γ", "least_direct_gap_eV": 6.67, "least_direct_gap_at": "Γ"}, "structure": {"cell": {"a": 5.488, "b": 19.723, "c": 6.83, "beta": 106.76}, "sites": [["Ba", "2e", 0.2401, 0.25, 0.3107], ["Er", "4f", 0.3025, 0.0384, 0.618], ["Er", "4f", 0.3551, 0.6589, 0.022], ["Si", "2e", 0.0632, 0.25, 0.779], ["Si", "4f", 0.1969, 0.0613, 0.0947], ["Si", "4f", 0.2297, 0.635, 0.4954], ["O", "2a", 0, 0, 0], ["O", "2e", 0.3577, 0.25, 0.9183], ["O", "2e", 0.8614, 0.25, 0.9114], ["O", "4f", 0.0185, 0.1834, 0.6281], ["O", "4f", 0.0397, 0.1289, 0.1114], ["O", "4f", 0.1013, 0.5626, 0.5199], ["O", "4f", 0.3649, 0.6728, 0.7074], ["O", "4f", 0.3711, 0.0735, 0.939], ["O", "4f", 0.3761, 0.0348, 0.3147], ["O", "4f", 0.4216, 0.6288, 0.3525]], "relaxed_in": "r²SCAN", "starting_structure": "a calculated one from the Materials Project"}, "ground_state": {"method": "r²SCAN", "program": "our DFT code", "energy_above_hull_meV_per_atom": 0, "band_gap_eV": 5.57, "magnetic_order_without_4f_moments": "none"}, "notes_on_the_results": {"on_the_method": {"known_error": "In our tests on 19 crystals other than halides to which it gave over 6 eV, HSE06 missed the measured gap, mostly an edge of absorption, by 0.65 eV on average, and was usually too narrow."}}, "run_times": {"this_property": ["Our DFT code, HSE06 single point with band energies (54 atoms, 10 k-points, bands at 6 k-points): 7.6 min on 32 vCPUs (AMD EPYC)."]}}